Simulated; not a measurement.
{"material": "amorphous Ta₇₄Zr₂₁Si₅ oxide", "nominal_atomic_percent": {"O": 70.33, "Si": 1.48, "Ta": 21.96, "Zr": 6.23}, "how_its_cells_were_made": "The learned potential PET-MAD-S 1.6 cooled 6 melts of about 100 atoms (starting temperature 3900 to 4400 K) at 85 to 98 K/ps, with its pressure corrected to DFT's, to 45% of their starting temperature, and then to 300 K in a few ps. VASP, in r²SCAN+rVV10 without spin, then relaxed each glass's atoms and volume at 0 K. Springs kept the hot anions from pairing. So fast a quench leaves more disorder than a real glass has, and the composition may really crystallise or unmix.", "cell": "Number 2 of 6. One cell's values scatter about the glass's.", "atoms_in_the_cell": {"O": 69, "Si": 1, "Ta": 22, "Zr": 6}, "structure": {"method": "A learned potential's quench, last relaxed in r²SCAN+rVV10 by our DFT code.", "cubic_cell_side_angstrom": 11.061, "positions_angstrom": {"O": [[7.69, 9.47, 6.94], [4.3, 4.19, 3.17], [2.78, 2.76, 9.59], [7.79, 1.94, 10.94], [3.19, 6.22, 7.39], [2.88, 5.72, 5.05], [10.06, 7.11, 2.54], [8.83, 0.85, 8.22], [10.65, 9.72, 9.06], [7.57, 6.09, 7.71], [1.28, 0.37, 3.69], [9.56, 8.36, 4.87], [1.68, 10.3, 10.9], [7.83, 8.47, 1.36], [7.73, 2.13, 3.05], [3.27, 1.0, 5.62], [5.38, 7.77, 7.69], [3.37, 8.95, 6.51], [8.02, 3.58, 6.79], [5.32, 10.59, 6.91], [7.53, 0.94, 6.08], [5.21, 4.98, 6.14], [6.86, 9.63, 4.51], [9.09, 11.01, 3.66], [0.29, 6.59, 6.03], [2.72, 3.29, 4.93], [4.58, 10.72, 0.06], [4.81, 2.09, 10.85], [1.7, 8.2, 4.58], [0.53, 5.22, 3.85], [1.31, 8.05, 7.93], [0.26, 3.73, 10.36], [6.66, 4.3, 4.31], [5.96, 6.97, 10.11], [1.48, 4.74, 1.46], [10.24, 9.8, 1.19], [1.34, 10.71, 7.04], [7.0, 10.37, 9.64], [7.57, 5.78, 0.5], [1.72, 9.16, 2.09], [0.92, 1.1, 9.18], [4.33, 3.0, 7.45], [6.06, 6.34, 2.58], [1.74, 4.1, 7.5], [6.64, 6.91, 5.3], [1.12, 1.64, 0.55], [3.03, 0.67, 1.76], [9.94, 11.01, 6.2], [8.86, 7.62, 10.13], [3.19, 7.89, 9.89], [4.18, 5.0, 9.38], [3.73, 10.27, 3.68], [0.19, 7.47, 11.04], [6.53, 4.08, 9.69], [3.11, 6.51, 2.71], [4.84, 1.52, 3.24], [4.72, 8.79, 1.87], [8.92, 5.54, 5.03], [9.57, 3.86, 1.28], [8.94, 4.67, 9.77], [1.76, 2.82, 2.81], [6.49, 0.22, 1.54], [10.39, 1.66, 2.24], [4.45, 7.89, 4.51], [10.72, 2.36, 7.48], [9.67, 2.32, 4.73], [6.09, 1.51, 8.78], [3.44, 0.18, 8.75], [6.38, 3.69, 1.36]], "Si": [[9.21, 1.53, 3.36]], "Ta": [[10.79, 0.1, 7.98], [1.99, 7.39, 6.36], [4.36, 6.86, 8.94], [7.25, 5.26, 6.04], [10.31, 6.58, 4.43], [2.96, 8.4, 3.2], [3.25, 10.77, 6.98], [9.68, 8.06, 0.96], [4.91, 3.23, 9.28], [2.8, 1.39, 3.81], [1.01, 2.99, 8.85], [9.04, 2.07, 6.49], [3.34, 4.3, 6.47], [0.35, 3.24, 1.23], [8.0, 3.84, 0.21], [8.6, 9.92, 5.16], [7.02, 0.03, 7.8], [6.34, 0.71, 10.72], [7.84, 6.21, 9.61], [2.27, 4.72, 3.28], [4.73, 10.73, 2.03], [6.05, 3.06, 3.04]], "Zr": [[5.0, 5.97, 4.14], [6.22, 7.46, 1.09], [1.22, 8.62, 9.89], [2.86, 0.87, 10.57], [5.66, 8.72, 5.92], [0.76, 10.95, 1.72]]}}, "density": {"method": "The volume that VASP's r²SCAN+rVV10 gave after the learned potential's quench.", "known_error": "It was 4% from the measured density (root mean square) in 45 oxide glasses and dense films.", "g_per_cm3": 6.95}, "thermal_conductivity": {"method": "Calculated by the harmonic theory of Allen and Feldman, in r²SCAN+rVV10 without spin, by our plane-wave PAW DFT code. That relaxed the cell's atoms again at its volume, to 0.003 eV/Å, and found its force constants by perturbation theory, at 500 eV and Γ. They were interpolated to 4×4×4 wavevectors, with the long-ranged forces of the Born charges. A mode's diffusivity sums its couplings to the others by the heat flux, and we gave that sum's delta function a Gaussian's standard deviation of 1.2 meV, which is four spacings of the lower half of the modes. The modes have Bose–Einstein statistics, and the structure is frozen at every temperature. Anharmonicity, the long free paths of sound waves, any electrons' heat and a film's interfaces are left out.", "known_error": "It usually reads low, and it failed its check on films. For about 55 bulk oxide glasses at room temperature, it gave a median 0.8 of the measured value, and 0.65 to 1.1 for eight in ten. About a quarter of those were measured as diffusivities, which we multiplied by our own heat capacities. For 19 oxide and nitride films the median was 0.8 too, but that range was 0.5 to 1.6, and it predicted the changes between one laboratory's films no better than assuming none. In–Zn and In–Ga–Zn oxides read 0.45 to 0.75, and no oxide of Hf or Zr could be checked. Other temperatures are nearly unchecked, and the cold values can be much lower still, as Si₃N₄'s was at 100 K.", "at_300_k_w_per_m_k": 0.692, "along_x_y_and_z_at_300_k_w_per_m_k": [0.704, 0.67, 0.702], "by_temperature_w_per_m_k": {"100 K": 0.356, "150 K": 0.482, "200 K": 0.574, "250 K": 0.642, "300 K": 0.692, "400 K": 0.757, "500 K": 0.795, "600 K": 0.818}}, "dielectric_response": {"method": "Perturbation theory in r²SCAN+rVV10 by our DFT code, on a shifted 2×2×2 mesh, with the ions' part from the harmonic modes at Γ. One soft mode can dominate that part in a cell.", "known_error": "These weren't themselves checked against measurements. In 356 oxide cells both constants were a median 2% above those of a method in VASP, whose static constant erred by about 25% against measured oxides. That one was 1.6 to 1.8 times too high for five of nine films with much La or Zr, and only 0.4 to 0.6 of the four highest measured constants, those of Nb₂O₅, SrTa₂O₆, LaLuO₃ and a bismuth borate.", "electronic_dielectric_constant": 4.24, "static_dielectric_constant": 18.8, "mean_born_charges_e": {"O": -2.47, "Si": 4.19, "Ta": 6.1, "Zr": 5.32}}, "run_times": ["r²SCAN+rVV10 relaxation, perturbation theory with a field and Allen–Feldman sums in our DFT code (98 atoms): 500 s on 16 vCPUs (AMD EPYC)."]}